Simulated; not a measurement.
{"formula": "ZrMoMn4", "space_group": "F-43m", "property": "relaxed structure and formation energy", "method": {"name": "r²SCAN", "program": "dft", "known_error": "On magnetic metals in our tests, it missed measured formation enthalpies by 0.08 eV per atom and volumes by 2% on average. Its competing phases and elements may have used any of our builds. Put on one zero, their energies agreed within 0.13 meV per atom in nine of ten, but about one magnetic run in fifty ended in another state."}, "notes": ["A learned potential took the relaxation's first steps, and DFT finished it. No distortion of lower symmetry was looked for, except any that an order of spins or orbitals brings, so the crystal may be unstable against one.", "The hull is built from a list of measured and predicted phases of these elements, in the same method. Most of those were relaxed by a learned potential and then loosely by DFT, which in a few left the potential's cell as it was.", "In our tests the cohesive energies of 22 transition metals missed by 0.4 eV per atom on average, and a compound carries its elements' errors in proportion.", "The states at the Fermi level are averaged over about 0.1 eV.", "The formation energy is relative to ω-Zr (lower in r²SCAN than its usual form), bcc Mo and antiferromagnetic δ-Mn (lower in r²SCAN than its usual form).", "Our list of phases has no other structure of this formula, so none was compared.", "r²SCAN can give a metal moments that are too large, or that the real one lacks, and can choose the wrong order.", "r²SCAN's large moments on Mn made several metals' volumes over 5% too large in our tests."], "caution": "Some of these results are doubtful; see the notes after them.", "values": {"formation_energy_eV_per_atom": 0.005, "energy_above_hull_meV_per_atom": 90, "cohesive_energy_eV_per_atom": 4.03, "band_gap_eV": 0.0, "states_at_fermi_level_per_eV_per_atom": 0.63, "unenhanced_sommerfeld_coefficient_mJ_per_K2_per_mol_of_atoms": 1.49, "density_g_per_cm3": 7.42, "volume_Å3_per_atom": 15.18, "magnetic_order": "antiferromagnetic", "kind_of_order_is_decided_in_this_method": true, "net_moment_μB_per_formula_unit": 0.0, "dimensions_of_bonding": 3, "is_polar": false, "nearest_neighbours_Å": {"Mn–Mn": 2.52, "Mo–Mn": 2.96, "Zr–Mn": 2.96}, "neighbours": {"Zr": "12 Mn at 2.96 Å and 4 Mo at 3.09 Å", "Mo": "12 Mn at 2.96 Å and 4 Zr at 3.09 Å", "Mn": "6 Mn (3 at 2.52 and 3 at 2.53 Å), 3 Mo at 2.96 Å and 3 Zr at 2.96 Å [icosahedron]"}, "lowest_mixture_of_other_formulas": [{"formula": "ZrMn2", "space_group": "P6_3/mmc", "share_of_atoms": 0.5, "formation_energy_eV_per_atom": -0.171, "structure_is_from": "the Materials Project"}, {"formula": "Mn", "share_of_atoms": 0.333}, {"formula": "Mo", "share_of_atoms": 0.167}], "energy_above_that_mixture_meV_per_atom": 90}, "structure": {"cell": {"a": 7.142}, "sites": [["Zr", "4a", 0, 0, 0], ["Mo", "4c", 0.25, 0.25, 0.25], ["Mn", "16e", 0.6247, 0.6247, 0.6247]], "relaxed_in": "r²SCAN", "before_relaxation": {"source": "a calculated one from the Alexandria database", "space_group": "F-43m", "cell": {"a": 6.852}, "sites": [["Zr", "4a", 0, 0, 0], ["Mo", "4c", 0.25, 0.25, 0.25], ["Mn", "16e", 0.6253, 0.6253, 0.6253]]}}, "notes_on_the_results": {"notes": ["In its magnetic order, a distortion strains the crystal by up to 1.1% and shifts atoms by up to 0.05 Å, which is averaged out in the structure that is given."]}, "run_times": {"relaxation_and_ground_state": ["The learned potential PET-OMat, first guess at the structure, which DFT may not use (6 atoms): 12 s on 4 vCPUs (AMD EPYC).", "r²SCAN single point, 3 runs (6 atoms, spin-polarised): from 13 s (5×5×5 k-mesh) to 30 s (8×8×8 k-mesh, light settings) on 4 vCPUs (AMD EPYC), summing to 70 s.", "r²SCAN relaxation (6 atoms, 8×8×8 k-mesh, spin-polarised, 5 steps): 19 s on 4 vCPUs (AMD EPYC).", "r²SCAN relaxation, 3 runs (spin-polarised): from 20 s (6 atoms, 432 k-points, 6 steps) to 49 s (12 atoms, 216 k-points, 9 steps) on 16 vCPUs (AMD EPYC), summing to 96 s.", "r²SCAN single point, 18 runs: from 6 s (6 atoms, 8×8×8 k-mesh, light settings) to 36 s (12 atoms, 256 k-points, spin-polarised, light settings) on 4 vCPUs, summing to 4.7 min.", "r²SCAN single point, 8 runs (12 atoms, spin-polarised): from 13 s (256 k-points, light settings) to 29 s (500 k-points) on 16 vCPUs (AMD EPYC), summing to 2.5 min.", "r²SCAN single point with band energies (12 atoms, 500 k-points, bands at 215 k-points, spin-polarised): 63 s on 16 vCPUs (AMD EPYC).", "Together these used 1.8 vCPU-hours."]}}